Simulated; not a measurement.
{"formula": "K2Tl2S3", "space_group": "C2/m", "property": "orbital make-up of the electronic states", "method": {"name": "r²SCAN+rVV10, with Löwdin's projections of the states", "program": "our DFT code", "known_error": "In our tests on 61 crystals, our DFT code and VASP agreed within 0.05 eV on a centre and 1 point on a share nine times in ten, but another choice of orbitals often changes a share by 10 to 60% of itself, and typically moves a centre by 0.1 eV, or by 0.3 for an early metal's d and 0.7 for a metal's p."}, "notes": ["Our DFT code projects the states on free atoms' orbitals, made orthogonal by Löwdin's method, and our own script averages over energy, so counts and shares are approximate.", "A shell's centre is the mean energy of the middle 80% of its filled states, over all its element's atoms, and its marks are the means around their 10% and 90% points. Its count includes its share of the bonds, so a formally empty shell has one too.", "Energies are from the valence-band top, and states are counted down to −17 eV. A shell may have gaps between its marks, so its centre is a mean and needn't be a level. Weight in a distant band can pull a mark far out, and the centre too.", "The shares of the highest filled and the lowest empty state are means over any states that are degenerate with them. Those within 0.3 eV can differ, since a flatter band nearby can outweigh that state.", "The rest of the states lies in shells that aren't named, such as most elements' outer s, or in no orbital, as between the atoms. Most metals' empty p shells aren't projected on, so their neighbours' counts and shares take in part of that weight.", "These states are calculated without spin–orbit coupling, which would split Tl 6p.", "The remaining notes are on the crystal's structure and ground state.", "Without spin–orbit coupling, a narrow gap in r²SCAN+rVV10 of a compound of Sb, Te, Hg or Tl can be too wide as well as too narrow."], "values": {"filled_shells": {"K 3p": {"electrons_per_atom": 6.0, "centre_eV": -13.78, "lower_mark_eV": -13.9, "upper_mark_eV": -13.4}, "Tl 6s": {"electrons_per_atom": 1.5, "centre_eV": -5.22, "lower_mark_eV": -8.4, "upper_mark_eV": -0.4}, "Tl 6p": {"electrons_per_atom": 1.3, "centre_eV": null, "lower_mark_eV": null, "upper_mark_eV": -1.5}, "S 3p": {"electrons_per_atom": 4.8, "centre_eV": -2.15, "lower_mark_eV": -4.7, "upper_mark_eV": -1.0}}, "shares_within_0.3_eV_of_the_valence_band_top_percent": {"S 3p": 63, "Tl 6s": 26, "Tl 6p": 6, "the rest": 6}, "shares_within_0.3_eV_of_the_conduction_band_bottom_percent": {"S 3p": 52, "Tl 6s": 33, "Tl 6p": 4, "the rest": 10}, "shares_of_the_highest_filled_state_percent": {"S 3p": 65, "Tl 6s": 26, "Tl 6p": 5, "the rest": 4}, "shares_of_the_lowest_empty_state_percent": {"S 3p": 47, "Tl 6s": 32, "Tl 6p": 4, "the rest": 17}}, "structure": {"cell": {"a": 15.083, "b": 4.276, "c": 7.423, "beta": 111}, "sites": [["K", "4i", 0.3866, 0, 0.1414], ["Tl", "4i", 0.156, 0, 0.3166], ["S", "2a", 0, 0, 0], ["S", "4i", 0.2268, 0, 0.7085]], "relaxed_in": "r²SCAN+rVV10", "starting_structure": "a calculated one from the Alexandria database"}, "ground_state": {"method": "r²SCAN+rVV10", "program": "our DFT code", "energy_above_hull_meV_per_atom": 80, "magnetic_order": "none"}, "notes_on_the_results": {"notes": ["Part of Tl 6p lies far down, among the s bands, which pull its lower mark down to −12.8 eV, and can pull its centre too, which comes out at −4.78 eV, so neither is given as a value.", "The highest energy at which K 3p holds most of the states is −13.65 eV, and the next band begins 0.65 eV above that."]}, "run_times": {"this_property": ["Our DFT code, r²SCAN+rVV10 single point with density of states (7 atoms, 245 k-points, 1,568-point k-mesh for the density of states): 40 s on 16 vCPUs (Intel Xeon)."]}}